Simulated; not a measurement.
{"subject": "A step of wet etching: the Ge–O bond of GeH(SiH₃)₂–OH, attacked in water by F⁻, with 3 further water molecules", "context": "The cluster is a free molecule that stands for one site of SiGe, with no lattice to hold it. The etchant is met in ammonium fluoride and buffered HF. Clusters and etchants are crossed systematically, so this needn't be a workable etch, and one step's rate isn't a film's etch rate.", "cluster_smiles": "[SiH3][GeH:1]([SiH3])[OH:2]", "etchant_smiles": "[F-:3]", "numbered_atoms": "1 is the centre, 2 leaves it, and 3 or an atom like it attacks. Protons on N, O, S and halogens are free to move, so the names are of the starting forms.", "total_charge": -1, "method": {"search": "A learned potential (OrbMol-v2), with a correction for the solvent that we fitted to DFT, searched at random for the complexes, intermediates and saddles, with protons passing directly or by way of the other molecules. It kept only paths on which the named etchant breaks the named bond, though a water may bind the centre too, and which leave the cluster's other bonds whole. So an attack by another of the molecules, on another bond or on a capping group may be faster. Most of that search ran on a quicker network that we taught to copy the potential, which then refined the lowest. All structures are closed shells, so no path by way of radicals, or of the solid's own electrons and holes, was searched.", "structures_and_vibrations": "B3LYP-D4 in PySCF, in a C-PCM continuum of water with SMD's radii (but at least 2 Å for metals), then converged the lowest candidates, followed each saddle downhill to both its ends by relaxations in short steps, and gave the vibrations, by differences of its forces. Its basis is def2-SVP on H to F, and def2-TZVP on heavier atoms without the main groups' f functions, with diffuse functions on N, chalcogens and halogens. Every structure, vibration and energy here is from DFT or beyond. ", "energies": "Final energies are single points by PySCF, in the def2-TZVPD basis with density fitting, in SMD's continuum of water at 25 °C, with SMD18's radii for Br and I and at least 2 Å for each metal. Elements past Kr have def2's scalar-relativistic core potentials, and there is no other relativity, no spin–orbit coupling and no counterpoise correction. The second continuum is C-PCM, with 1.2 times the van der Waals radii (1.32 Å for H, and at least 2.4 Å for metals) and no surface tensions. The values in a vacuum are on the same structures. There most ions with two or more negative charges don't bind their last electrons, which only the basis holds in. CCSD(T) is a composite estimate of its basis limit in a vacuum, with ωB97M-V's solvation energy added: Hartree–Fock in quadruple zeta, MP2's correlation extrapolated from triple and quadruple zeta (both by PySCF), and Psi4's DLPNO-CCSD(T) less its local MP2 in triple zeta, with its normal cut-offs, but for a tight one on pairs and looser ones on triples. The bases are jun-cc-pV(n+d)Z for H, B to F and Al to Cl, cc-pwCVnZ for the d block, and aug-cc-pwCVnZ less its highest diffuse shell for the heavier p block, with core potentials from Cu on. The d block's outer cores and the heavier p block's d shells are correlated, and other cores are frozen. On 14 small reactions of ours, the local approximation was 0.014 eV (0.6% of their mean size) from canonical CCSD(T) on average, and at most 0.04 eV (3%), and bound every complex a little too weakly.", "charges_and_bond_orders": "Charges, Wiberg's bond orders (both in intrinsic atomic orbitals) and frontier levels are ωB97M-V's in SMD. Atoms are numbered by their lines in that point's own structure, and angles are in degrees.", "free_energies": "A free energy adds to each method's energy the zero-point and thermal terms of a rigid rotor and harmonic oscillator, with Grimme's free-rotor entropy for soft modes, at 1 mol/L. Each state is the lowest arrangement that was found for it, with no symmetry number or entropy of conformers, so values are for one bond. Changes of conformer and of hydrogen bonds, the moves of protons away from an intermediate's centre or within the reactants' and products' complexes, and a metal's uptake of water are all taken to be fast.", "barriers_and_rates": "The barrier is the largest rise in free energy along the path, from the separate reactants, their complex, or any intermediate that is reached before that rise's top. B3LYP-D4, with estimated thermal terms, judges which minima off the path are so reached. But where such a minimum seemed deep enough to raise the barrier, and its way in lay within about 30 kJ/mol of that top, ωB97M-V at 25 °C settles it for all methods. Every method's barrier is along the path that is lowest by ωB97M-V, which needn't be its own lowest. Rates are Eyring's, with no tunnelling or recrossing. The continuum is that of pure water at 25 °C at every temperature, which is a rough stand-in for a hot or concentrated bath, and its own entropy is counted in the energy. Bringing molecules together costs a gas's entropy here, so a barrier from the separate reactants probably grows too fast with temperature, by roughly 15 kJ/mol in 100 K, and these rates give no reliable activation energy."}, "known_errors": "These calculations missed their check against measurements, in every method. On 31 measured rates of molecules in water, ωB97M-V's barriers are 13 kJ/mol (17%) off on average, which is over a hundredfold in rate. It orders 49 of 53 clearly different pairs of molecules' rates rightly, but its differences are about as far off as the measured ones are large. Against 19 etch rates of Si, Ge and their compounds, each taken as one site's barrier, it's 27 kJ/mol (30%) off, and orders only 16 of 21 clear pairs rightly, so it doesn't predict selectivities. Its 22 activation energies are 30 kJ/mol (51%) too low on average. No molecule tested an oxidation, fluoride's attack on Si, or any bond of Si or Ge but Si–O, and nothing tested HfO₂, ZrO₂, a low-k film or any III–V compound but AlN. In our own tests, three new searches in place of the one, with an earlier and less thorough way of following them up, moved 102 barriers by 4 kJ/mol (6%) on average, 13 of them by over 10, and by at most 26. Converging and vibrating the structures again in a triple-zeta basis on every atom moved 21 smaller cases' barriers by 1.2 kJ/mol (1.4%) on average, and by at most 4. The forces leave out the grid's response. Adding it, on a finer grid, moved 34 structures' free energies by 0.3 kJ/mol on average (0.4% of a typical barrier), and by at most 3.", "separate_reactants": {"about": "The zero of every level is the cluster alone at 1 mol/L, and the etchant together with its waters at 1 mol/L, each in the continuum.", "cluster": {"centre": "Ge2", "centre's_charge": 0.5, "centre's_neighbours": [{"atoms": "Ge2–O1", "group": "OH, which leaves", "length_ang": 1.845, "bond_order": 0.73, "charge": -0.89, "hydrogen_bonds_accepted": 0}, {"atoms": "Ge2–Si3", "group": "SiH₃", "length_ang": 2.402, "bond_order": 0.96, "charge": 0.42, "angle_from_the_leaving_atom": 108}, {"atoms": "Ge2–Si4", "group": "SiH₃", "length_ang": 2.402, "bond_order": 0.96, "charge": 0.42, "angle_from_the_leaving_atom": 108}, {"atoms": "Ge2–H6", "group": "H", "length_ang": 1.542, "bond_order": 0.95, "charge": -0.08, "angle_from_the_leaving_atom": 101}], "highest_filled_eV": -9.269, "lowest_empty_eV": 0.856}, "etchant_with_its_waters": {"molecules": "F⁻ + 3 H₂O", "highest_filled_eV": -11.043, "imaginary_modes_counted_as_real_per_cm": ["44i"]}}, "mechanism": "associative: the centre takes a new group, and the bond breaks afterwards", "lowest_path_found": [{"point": "the reactants' complex", "molecules": "GeSi₂H₈O + F⁻ + 3 H₂O", "free_energy_at_25_C_kJ_per_mol": {"ωB97M-V": 26.0, "PBE0-D3(BJ)": 23.1, "r²SCAN-D4": 20.3, "LC-ωPBE-D3(BJ)": 28.2, "ωB97M-V in C-PCM": 25.5}, "energy_without_thermal_terms_by_ωB97M-V_kJ_per_mol": -40.8, "centre": "Ge2", "centre's_charge": 0.49, "centre's_neighbours": [{"atoms": "Ge2–O4", "group": "OH, which leaves", "length_ang": 1.832, "bond_order": 0.75, "charge": -0.88, "hydrogen_bonds_accepted": 1}, {"atoms": "Ge2–Si1", "group": "SiH₃", "length_ang": 2.403, "bond_order": 0.96, "charge": 0.4, "angle_from_the_leaving_atom": 109}, {"atoms": "Ge2–Si3", "group": "SiH₃", "length_ang": 2.401, "bond_order": 0.96, "charge": 0.42, "angle_from_the_leaving_atom": 108}, {"atoms": "Ge2–H12", "group": "H", "length_ang": 1.545, "bond_order": 0.95, "charge": -0.08, "angle_from_the_leaving_atom": 103}]}, {"point": "held point 1", "what": "No lower saddle was found for this part, in which Ge2–F5 forms. In its place this is the structure relaxed with Ge2–F5 held apart, from which DFT falls to the bonded side when it's let go.", "force_left_on_that_bond_eV_per_ang": 0.14, "free_energy_at_25_C_kJ_per_mol": {"ωB97M-V": 61.4, "PBE0-D3(BJ)": 63.0, "r²SCAN-D4": 60.1, "LC-ωPBE-D3(BJ)": 64.2, "ωB97M-V in C-PCM": 56.1}, "energy_without_thermal_terms_by_ωB97M-V_kJ_per_mol": -3.9, "centre": "Ge2", "centre's_charge": 0.48, "centre's_neighbours": [{"atoms": "Ge2–O4", "group": "OH, which leaves", "length_ang": 1.859, "bond_order": 0.7, "charge": -0.85, "hydrogen_bonds_accepted": 1}, {"atoms": "Ge2–Si1", "group": "SiH₃", "length_ang": 2.398, "bond_order": 0.96, "charge": 0.43, "angle_from_the_leaving_atom": 108}, {"atoms": "Ge2–Si3", "group": "SiH₃", "length_ang": 2.4, "bond_order": 0.97, "charge": 0.42, "angle_from_the_leaving_atom": 107}, {"atoms": "Ge2–F5", "group": "F", "length_ang": 3.365, "bond_order": 0, "charge": -0.81, "hydrogen_bonds_accepted": 1, "angle_from_the_leaving_atom": 158}, {"atoms": "Ge2–H12", "group": "H", "length_ang": 1.538, "bond_order": 0.95, "charge": -0.08, "angle_from_the_leaving_atom": 100}]}, {"point": "intermediate 1", "what": "an adduct", "molecules": "GeSi₂H₈OF⁻ + 3 H₂O", "free_energy_at_25_C_kJ_per_mol": {"ωB97M-V": 42.0, "PBE0-D3(BJ)": 49.7, "r²SCAN-D4": 41.5, "LC-ωPBE-D3(BJ)": 49.7, "ωB97M-V in C-PCM": 35.0}, "energy_without_thermal_terms_by_ωB97M-V_kJ_per_mol": -28.3, "centre": "Ge2", "centre's_charge": 0.5, "centre's_neighbours": [{"atoms": "Ge2–O4", "group": "OH, which leaves", "length_ang": 1.922, "bond_order": 0.58, "charge": -0.9, "hydrogen_bonds_accepted": 1}, {"atoms": "Ge2–Si1", "group": "SiH₃", "length_ang": 2.385, "bond_order": 0.97, "charge": 0.42, "angle_from_the_leaving_atom": 103}, {"atoms": "Ge2–Si3", "group": "SiH₃", "length_ang": 2.385, "bond_order": 0.97, "charge": 0.43, "angle_from_the_leaving_atom": 105}, {"atoms": "Ge2–F5", "group": "F", "length_ang": 2.348, "bond_order": 0.17, "charge": -0.73, "hydrogen_bonds_accepted": 1, "angle_from_the_leaving_atom": 175}, {"atoms": "Ge2–H12", "group": "H", "length_ang": 1.536, "bond_order": 0.94, "charge": -0.09, "angle_from_the_leaving_atom": 94}]}, {"point": "saddle 1", "what": "Between the two ends of its descents, Ge2–O4 breaks, H19 moves from O7 to O4 and H21 moves from O8 to O7.", "unstable_mode_per_cm": "724i", "that_mode_mostly_changes": ["O8–H21", "O7–H21"], "free_energy_at_25_C_kJ_per_mol": {"ωB97M-V": 83.2, "PBE0-D3(BJ)": 83.5, "r²SCAN-D4": 74.5, "LC-ωPBE-D3(BJ)": 88.4, "ωB97M-V in C-PCM": 77.7}, "energy_without_thermal_terms_by_ωB97M-V_kJ_per_mol": 26.7, "note": "By ωB97M-V, with the thermal terms, it lies under a neighbouring minimum, and so is no barrier from that side.", "centre": "Ge2", "centre's_charge": 0.53, "centre's_neighbours": [{"atoms": "Ge2–O4", "group": "OH₂, which leaves", "length_ang": 2.547, "bond_order": 0.15, "charge": -0.76, "hydrogen_bonds_accepted": 1}, {"atoms": "Ge2–Si1", "group": "SiH₃", "length_ang": 2.392, "bond_order": 0.97, "charge": 0.43, "angle_from_the_leaving_atom": 81}, {"atoms": "Ge2–Si3", "group": "SiH₃", "length_ang": 2.391, "bond_order": 0.97, "charge": 0.43, "angle_from_the_leaving_atom": 79}, {"atoms": "Ge2–F5", "group": "F", "length_ang": 1.87, "bond_order": 0.5, "charge": -0.65, "hydrogen_bonds_accepted": 0, "angle_from_the_leaving_atom": 176}, {"atoms": "Ge2–H12", "group": "H", "length_ang": 1.538, "bond_order": 0.94, "charge": -0.08, "angle_from_the_leaving_atom": 79}], "other_changing_bonds": [{"atoms": "O4–H19", "length_ang": 1.021, "bond_order": 0.67}, {"atoms": "O7–H19", "length_ang": 1.568, "bond_order": 0.19}, {"atoms": "O7–H21", "length_ang": 1.165, "bond_order": 0.48}, {"atoms": "O8–H21", "length_ang": 1.271, "bond_order": 0.39}]}, {"point": "the products' complex", "molecules": "GeSi₂H₇F + OH⁻ + 3 H₂O", "free_energy_at_25_C_kJ_per_mol": {"ωB97M-V": 87.5, "PBE0-D3(BJ)": 89.9, "r²SCAN-D4": 82.6, "LC-ωPBE-D3(BJ)": 94.0, "ωB97M-V in C-PCM": 84.3}, "energy_without_thermal_terms_by_ωB97M-V_kJ_per_mol": 24.8, "centre": "Ge2", "centre's_charge": 0.53, "centre's_neighbours": [{"atoms": "Ge2–O4", "group": "OH₂, which leaves", "length_ang": 2.579, "bond_order": 0.14, "charge": -0.76, "hydrogen_bonds_accepted": 1}, {"atoms": "Ge2–Si1", "group": "SiH₃", "length_ang": 2.393, "bond_order": 0.97, "charge": 0.43}, {"atoms": "Ge2–Si3", "group": "SiH₃", "length_ang": 2.392, "bond_order": 0.97, "charge": 0.44}, {"atoms": "Ge2–F5", "group": "F", "length_ang": 1.866, "bond_order": 0.51, "charge": -0.65, "hydrogen_bonds_accepted": 0}, {"atoms": "Ge2–H12", "group": "H", "length_ang": 1.538, "bond_order": 0.94, "charge": -0.08}]}], "barrier": {"at_25_C_kJ_per_mol": {"ωB97M-V": 87.5, "PBE0-D3(BJ)": 89.9, "r²SCAN-D4": 82.6, "LC-ωPBE-D3(BJ)": 94.0, "ωB97M-V in C-PCM": 84.3}, "range_over_the_methods_kJ_per_mol": 11.4, "that_range_as_percent_of_ωB97M-V's_barrier": 13, "by_ωB97M-V_it_runs": "from the separate reactants to the products' complex", "its_parts_by_ωB97M-V_kJ_per_mol": {"energy_in_a_vacuum": -7.5, "the_continuum": 32.3, "zero_point_energy": 5.9, "thermal_enthalpy": -1.9, "minus_T_times_entropy": 58.6}, "the_same_rise_by_the_structures'_B3LYP-D4_kJ_per_mol": 87.3}, "rates": [{"celsius": 25, "barrier_by_ωB97M-V_kJ_per_mol": 87.5, "log10_of_the_rate_per_second_with_1_mol_per_L_of_etchant": {"ωB97M-V": -2.5, "PBE0-D3(BJ)": -3.0, "r²SCAN-D4": -1.7, "LC-ωPBE-D3(BJ)": -3.7, "ωB97M-V in C-PCM": -2.0}, "log10_of_the_dilute_rate_constant_from_the_separate_reactants_by_ωB97M-V_L_per_mol_s": -2.5}, {"celsius": 80, "barrier_by_ωB97M-V_kJ_per_mol": 98.1, "log10_of_the_rate_per_second_with_1_mol_per_L_of_etchant": {"ωB97M-V": -1.6, "PBE0-D3(BJ)": -2.0, "r²SCAN-D4": -0.9, "LC-ωPBE-D3(BJ)": -2.6, "ωB97M-V in C-PCM": -1.2}}], "net_reaction": {"about": "That bond's reaction with the neutral reagent, between separate molecules in the continuum with no explicit water, each at 1 mol/L but for water, which is pure. Against eight measured equilibria, ωB97M-V's net reactions are 28 kJ/mol (109%) too favourable for the four in which HF replaces a borate's OH, and 6 (47%) off on average for the rest. Against the NBS tables (Wagman et al., J. Phys. Chem. Ref. Data 11, Suppl. 2, 1982), ωB97M-V in SMD hydrates a lone HF 14 kJ/mol (43%) too weakly, and a water 4 kJ/mol (16%) too strongly, which by itself makes the side with HF too high.", "smiles": "F + [OH][GeH]([SiH3])[SiH3] >> O + [F][GeH]([SiH3])[SiH3]", "free_energy_at_25_C_kJ_per_mol": {"ωB97M-V": -32.4, "PBE0-D3(BJ)": -28.9, "r²SCAN-D4": -31.7, "LC-ωPBE-D3(BJ)": -31.2, "CCSD(T)": -27.7, "ωB97M-V in C-PCM": -30.6}, "energy_without_thermal_terms_by_ωB97M-V_kJ_per_mol": -40.1}, "other_saddles_or_held_points": {"about": "These are the structures' own B3LYP-D4 energies, with no thermal terms, above the reactants' complex. None is on the paths above.", "list": [{"between": ["intermediate 1", "an adduct"], "is_a_saddle": true, "energy_kJ_per_mol": 54.9, "changing_bonds_ang": ["Ge–O 2.29", "O–H 1.13", "O–H 1.30"]}]}, "starts_in_the_search": 9641, "doubts": ["Some of these results are doubtful; see the notes after them."], "series": ["Ge–OH, with H or SiH₃ on the centre, in which what changes is the number of SiH₃ groups on the centre", "GeH(SiH₃)₂–OH with each etchant"], "structures_ang": {"the separate cluster": ["O -0.062 -1.923 1.148", "Ge 0.509 -0.267 0.570", "Si -1.205 1.333 1.089", "Si 1.058 -0.444 -1.761", "H -0.868 -2.200 0.685", "H 1.766 -0.060 1.440", "H -2.443 0.994 0.341", "H -0.759 2.695 0.695", "H -1.500 1.316 2.546", "H -0.163 -0.792 -2.533", "H 1.589 0.853 -2.253", "H 2.079 -1.503 -1.968"], "the reactants' complex": ["Si -0.328 -0.237 -2.095", "Ge 0.461 1.525 -0.665", "Si 2.812 1.448 -0.186", "O -0.452 1.460 0.921", "F -0.329 -0.894 1.975", "O -2.550 -1.725 0.947", "O 1.570 -2.447 1.134", "O -3.163 0.987 0.449", "H -0.192 -1.549 -1.414", "H 0.485 -0.258 -3.340", "H -1.753 -0.025 -2.457", "H 0.068 2.910 -1.225", "H 3.167 2.492 0.811", "H 3.184 0.118 0.363", "H 3.590 1.682 -1.431", "H -0.360 0.559 1.352", "H -2.324 -2.203 0.136", "H -1.670 -1.450 1.340", "H 0.855 -1.827 1.451", "H 2.255 -1.868 0.771", "H -3.086 0.014 0.564", "H -2.238 1.289 0.600"], "held point 1": ["Si -0.597 -1.783 0.559", "Ge 0.879 -0.309 -0.624", "Si 1.698 -1.193 -2.700", "O 2.361 -0.002 0.454", "F -2.364 -0.368 -1.523", "O -1.337 1.743 2.171", "O -2.525 1.747 -0.263", "O 1.444 1.685 2.484", "H -1.151 -2.818 -0.347", "H -1.680 -1.086 1.290", "H 0.247 -2.486 1.569", "H 0.366 1.133 -0.781", "H 2.705 -0.278 -3.297", "H 0.573 -1.367 -3.655", "H 2.333 -2.515 -2.462", "H 2.765 -0.831 0.757", "H -1.679 0.946 2.604", "H -1.747 1.728 1.263", "H -2.130 2.429 -0.826", "H -2.442 0.864 -0.801", "H 0.473 1.688 2.322", "H 1.808 1.075 1.805"], "intermediate 1": ["Si -0.650 -1.709 0.666", "Ge 0.778 -0.268 -0.588", "Si 1.497 -1.065 -2.718", "O 2.379 -0.211 0.474", "F -1.238 -0.168 -1.787", "O -1.228 1.960 2.004", "O -2.488 1.569 -0.407", "O 1.355 1.041 2.728", "H -1.061 -2.861 -0.179", "H -1.873 -1.015 1.139", "H 0.049 -2.262 1.862", "H 0.545 1.247 -0.494", "H 1.267 -0.042 -3.772", "H 0.747 -2.294 -3.087", "H 2.949 -1.403 -2.723", "H 2.723 -1.101 0.645", "H -1.849 1.591 2.649", "H -1.657 1.801 1.125", "H -2.484 2.390 -0.921", "H -2.004 0.894 -0.981", "H 0.472 1.324 2.406", "H 1.771 0.581 1.960"], "saddle 1": ["Si -0.063 -2.213 -1.791", "Ge -0.637 0.100 -1.589", "Si -2.805 0.690 -0.769", "O -0.369 -0.440 0.885", "F -0.780 0.598 -3.386", "O 0.083 2.216 1.880", "O 2.165 -0.707 1.326", "O 2.697 1.646 1.657", "H 1.310 -2.450 -1.275", "H -0.122 -2.641 -3.213", "H -1.021 -3.031 -1.004", "H 0.514 1.041 -1.197", "H -3.387 -0.465 -0.041", "H -2.715 1.849 0.155", "H -3.702 1.045 -1.900", "H -0.854 -1.179 1.282", "H -0.277 1.354 1.596", "H 1.073 2.067 1.838", "H 0.622 -0.612 1.066", "H 2.605 -1.005 0.517", "H 2.463 0.408 1.483", "H 3.201 1.727 2.480"], "the products' complex": ["Si -0.082 -2.223 -1.799", "Ge -0.640 0.096 -1.603", "Si -2.800 0.696 -0.771", "O -0.383 -0.470 0.900", "F -0.775 0.603 -3.393", "O 0.102 2.216 1.880", "O 2.210 -0.713 1.313", "O 2.690 1.727 1.680", "H 1.278 -2.472 -1.257", "H -0.118 -2.645 -3.224", "H -1.063 -3.034 -1.035", "H 0.518 1.021 -1.194", "H -3.388 -0.460 -0.048", "H -2.699 1.849 0.159", "H -3.697 1.063 -1.898", "H -0.863 -1.211 1.300", "H -0.261 1.353 1.605", "H 1.102 2.069 1.838", "H 0.594 -0.638 1.073", "H 2.649 -0.975 0.490", "H 2.461 0.306 1.467", "H 3.164 1.841 2.517"]}, "notes_on_the_results": {"doubts": ["The highest point of the climb is the products' complex, and no saddle, so the barrier is only a rough one."]}, "run_times": ["search by a learned potential (OrbMol-v2) plus a model of solvation, 4 runs (10 to 22 atoms): 15 to 1,067 s each on 16 vCPUs (AMD EPYC, Intel Xeon).", "convergence of saddles, with the descents to their ends, by B3LYP-D4 in C-PCM water, in PySCF, 4 runs (22 atoms): 474 to 880 s each on 8 vCPUs (AMD EPYC).", "relaxation of the lowest candidates by B3LYP-D4 in C-PCM water, in PySCF, 4 runs (22 atoms): 49 to 578 s each on 8 vCPUs (AMD EPYC, Intel Xeon).", "vibrations by B3LYP-D4 in C-PCM water, in PySCF, 5 runs (22 atoms): 471 to 632 s each on 16 vCPUs (AMD EPYC, Intel Xeon).", "relaxation of the lowest candidates by B3LYP-D4 in C-PCM water, in PySCF, 5 runs (2 to 12 atoms): 12 to 149 s each on 4 vCPUs (AMD EPYC, Intel Xeon).", "vibrations by B3LYP-D4 in C-PCM water, in PySCF, 5 runs (2 to 12 atoms): 7 to 249 s each on 4 vCPUs (AMD EPYC, Intel Xeon).", "search by a learned potential (OrbMol-v2) plus a model of solvation, 2 runs (2 to 3 atoms): 10 to 11 s each on 4 vCPUs (AMD EPYC).", "def2-TZVPD single points in PySCF, in four functionals in SMD water, and in ωB97M-V also in C-PCM and a vacuum, 10 runs (2 to 22 atoms): 11 to 511 s each on 4 vCPUs (AMD EPYC, Intel Xeon)."]}